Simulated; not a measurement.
{"formula": "C8H12Br4", "space_group": "P2_1/c", "property": "electric field gradients and quadrupole couplings", "method": {"name": "r²SCAN+rVV10", "program": "dft", "known_error": "In our tests on 74 crystals, 83 quadrupole couplings of various elements lay typically 10% from the measured ones, and within 25% four times in five, though small ones can be far off."}, "notes": ["The gradients are for atoms at rest. Vzz is the tensor's principal value of largest size. A coupling is the size of eQVzz/h, for the isotope's tabulated quadrupole moment Q (Stone, IAEA, INDC(NDS)-0833, 2021). A site's number counts its element's sites in the structure's order.", "Our tests had no ²H. Where water or a CH₃, NH₃ or NH₄ group turns, a measured coupling is an average, and can be far smaller.", "The remaining notes are on the crystal's structure and ground state.", "In a crystal of molecules, the gap in r²SCAN+rVV10 was typically 35 to 45% narrower than by G₀W₀ in our tests."], "values": {"sites": {"C1": {"Vzz_1e21_V_per_m2": -0.91, "asymmetry": 0.43}, "C2": {"Vzz_1e21_V_per_m2": 4.72, "asymmetry": 0.12}, "C3": {"Vzz_1e21_V_per_m2": -0.93, "asymmetry": 0.29}, "C4": {"Vzz_1e21_V_per_m2": 4.69, "asymmetry": 0.15}, "H1": {"Vzz_1e21_V_per_m2": 2.68, "asymmetry": 0.03, "isotope": "2H", "quadrupole_coupling_size_MHz": 0.185, "highest_NQR_line_MHz": 0.14}, "H2": {"Vzz_1e21_V_per_m2": 2.76, "asymmetry": 0.03, "isotope": "2H", "quadrupole_coupling_size_MHz": 0.191, "highest_NQR_line_MHz": 0.145}, "H3": {"Vzz_1e21_V_per_m2": 2.74, "asymmetry": 0.04, "isotope": "2H", "quadrupole_coupling_size_MHz": 0.189, "highest_NQR_line_MHz": 0.144}, "H4": {"Vzz_1e21_V_per_m2": 2.78, "asymmetry": 0.05, "isotope": "2H", "quadrupole_coupling_size_MHz": 0.192, "highest_NQR_line_MHz": 0.147}, "H5": {"Vzz_1e21_V_per_m2": 2.68, "asymmetry": 0.02, "isotope": "2H", "quadrupole_coupling_size_MHz": 0.185, "highest_NQR_line_MHz": 0.14}, "H6": {"Vzz_1e21_V_per_m2": 2.75, "asymmetry": 0.04, "isotope": "2H", "quadrupole_coupling_size_MHz": 0.19, "highest_NQR_line_MHz": 0.144}, "Br1": {"Vzz_1e21_V_per_m2": 69.5, "asymmetry": 0.02, "Vzz_axis": "towards a neighbouring C", "isotope": "79Br", "quadrupole_coupling_size_MHz": 519, "highest_NQR_line_MHz": 259}, "Br2": {"Vzz_1e21_V_per_m2": 69.8, "asymmetry": 0.04, "Vzz_axis": "towards a neighbouring C", "isotope": "79Br", "quadrupole_coupling_size_MHz": 521, "highest_NQR_line_MHz": 261}}}, "structure": {"cell": {"a": 7.294, "b": 9.596, "c": 9.121, "beta": 118.08}, "sites": [["C", "4e", 0.0133, 0.0689, 0.409], ["C", "4e", 0.0565, 0.0326, 0.2683], ["C", "4e", 0.1708, 0.0037, 0.5779], ["C", "4e", 0.2982, 0.1058, 0.7122], ["H", "4e", 0.0052, 0.182, 0.418], ["H", "4e", 0.0532, 0.5785, 0.7431], ["H", "4e", 0.2045, 0.075, 0.2868], ["H", "4e", 0.2046, 0.1822, 0.7354], ["H", "4e", 0.2731, 0.5729, 0.0648], ["H", "4e", 0.4072, 0.0561, 0.8278], ["Br", "4e", 0.1542, 0.6163, 0.4419], ["Br", "4e", 0.4729, 0.2185, 0.6447]], "relaxed_in": "r²SCAN+rVV10", "starting_structure": "a measured one from the Crystallography Open Database"}, "ground_state": {"method": "r²SCAN+rVV10", "program": "dft", "energy_above_hull_meV_per_atom": 98, "magnetic_order": "none"}, "notes_on_the_results": {"notes": ["By Löwdin's projections, Br1's p orbital along the axis of Vzz holds 1.25 electrons, and the two across it 1.96 each on average; Br2's p orbital along the axis of Vzz holds 1.24 electrons, and the two across it 1.96 each on average. These counts move charge from anions to cations, so they compare only between sites with like neighbours, and to about 0.03 electron. In our tests such counts followed large changes of a gradient, but not always those of about 10%."]}, "run_times": {"this_property": ["r²SCAN+rVV10 single point with electric field gradients (48 atoms, 72 k-points): 13 s on 16 vCPUs (AMD EPYC).", "r²SCAN+rVV10 single point (48 atoms, 72 k-points): 17 s on 16 vCPUs (AMD EPYC).", "Together these used 8.0 vCPU-minutes."]}}